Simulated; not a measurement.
{"formula": "CsSmTiS4", "space_group": "P2_1/m", "property": "orbital make-up of the electronic states", "method": {"name": "r²SCAN+rVV10, with Löwdin's projections of the states", "program": "our DFT code", "known_error": "In our tests on 61 crystals, our DFT code and VASP agreed within 0.05 eV on a centre and 1 point on a share nine times in ten, but another choice of orbitals often changes a share by 10 to 60% of itself, and typically moves a centre by 0.1 eV, or by 0.3 for an early metal's d and 0.7 for a metal's p."}, "notes": ["Our DFT code projects the states on free atoms' orbitals, made orthogonal by Löwdin's method, and our own script averages over energy, so counts and shares are approximate.", "A shell's centre is the mean energy of the middle 80% of its filled states, over all its element's atoms, and its marks are the means around their 10% and 90% points. Its count includes its share of the bonds, so a formally empty shell has one too.", "Energies are from the valence-band top, and states are counted down to −17 eV. A shell may have gaps between its marks, so its centre is a mean and needn't be a level. Weight in a distant band can pull a mark far out, and the centre too.", "The shares of the highest filled and the lowest empty state are means over any states that are degenerate with them. Those within 0.3 eV can differ, since a flatter band nearby can outweigh that state.", "The rest of the states lies in shells that aren't named, such as most elements' outer s, or in no orbital, as between the atoms. Most metals' empty p shells aren't projected on, so their neighbours' counts and shares take in part of that weight.", "The empty d shell of Cs isn't projected on, so the other atoms' shares take in part of that weight.", "The d shell of Sm is wide enough to take in part of the neighbours' states, so its weight in the filled states can be too high.", "These states are calculated without spin–orbit coupling, which would split Cs 5p.", "The remaining notes are on the crystal's structure and ground state.", "Sm is calculated as trivalent, with its 4f electrons held in the core, so their moment and levels are left out. Its PAW file is pslibrary's, regenerated with an added f projector that was set by agreement with VASP.", "Sm's empty 4f level may really lie below the conduction band, and narrow the gap.", "The gap in r²SCAN+rVV10 is usually too narrow, unless a real 4f level lies inside it."], "values": {"filled_shells": {"Cs 5p": {"electrons_per_atom": 6.0, "centre_eV": -7.29, "lower_mark_eV": -7.4, "upper_mark_eV": -7.1}, "Sm 5d": {"electrons_per_atom": 1.8, "centre_eV": null, "lower_mark_eV": null, "upper_mark_eV": -0.9}, "Ti 3d": {"electrons_per_atom": 2.7, "centre_eV": null, "lower_mark_eV": null, "upper_mark_eV": -1.0}, "S 3p": {"electrons_per_atom": 4.7, "centre_eV": -1.64, "lower_mark_eV": -2.8, "upper_mark_eV": -0.5}}, "shares_within_0.3_eV_of_the_valence_band_top_percent": {"S 3p": 94, "Sm 5d": 2, "Ti 3d": 1, "the rest": 2}, "shares_within_0.3_eV_of_the_conduction_band_bottom_percent": {"Ti 3d": 56, "Sm 5d": 21, "S 3p": 15, "the rest": 8}, "shares_of_the_highest_filled_state_percent": {"S 3p": 96, "Sm 5d": 2, "the rest": 2}, "shares_of_the_lowest_empty_state_percent": {"Ti 3d": 52, "Sm 5d": 23, "S 3p": 12, "the rest": 13}}, "structure": {"cell": {"a": 6.624, "b": 6.739, "c": 9.445, "beta": 109.36}, "sites": [["Cs", "2e", 0.2312, 0.25, 0.4402], ["Sm", "2e", 0.2802, 0.25, 0.9549], ["Ti", "2e", 0.7207, 0.25, 0.8329], ["S", "2e", 0.9236, 0.25, 0.6852], ["S", "2e", 0.9345, 0.25, 0.0695], ["S", "4f", 0.487, 0.5052, 0.8009]], "relaxed_in": "r²SCAN+rVV10", "starting_structure": "a calculated one from the Alexandria database"}, "ground_state": {"method": "r²SCAN+rVV10", "program": "our DFT code", "energy_above_hull_meV_per_atom": 21, "magnetic_order_without_4f_moments": "none"}, "notes_on_the_results": {"notes": ["Part of Sm 5d lies far down, among the s bands, which pull its lower mark down to −11.2 eV, and can pull its centre too, which comes out at −2.90 eV, so neither is given as a value.", "Part of Ti 3d lies far down, among the s bands, which pull its lower mark down to −6.3 eV, and can pull its centre too, which comes out at −1.89 eV, so neither is given as a value.", "The highest energy at which Cs 5p holds most of the states is −7.15 eV, and the next band begins 3.65 eV above that."]}, "run_times": {"this_property": ["Our DFT code, r²SCAN+rVV10 single point with density of states (14 atoms, 48 k-points, 567-point k-mesh for the density of states): 22 s on 16 vCPUs (AMD EPYC)."]}}